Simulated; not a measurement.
{"formula": "ZnNi4O5", "space_group": "C2/m", "property": "effective masses", "method": {"name": "r²SCAN+U without spin–orbit coupling or phonons, as the bare bands' conductivity masses, averaged over each edge's carriers at 300 K", "program": "The DFT code and BoltzTraP2 26.3.1", "known_error": "We have no test on magnets, whose masses depend strongly on the functional and the U."}, "notes": ["A carrier's mass is the harmonic mean over directions.", "The distance to the next band is the least at one k-point, among the states within 0.1 eV of the edge.", "The moments are held in their order, which a real crystal may have lost at 300 K. Another order, even of nearly the same energy, can halve or double a heavy mass.", "Values are capped at 50 mₑ. A heavier mass is only rough, and the interpolation's noise can make it far too light.", "These masses can depend strongly on the U, and with the same U two codes differed by a quarter in one of our tests. Real carriers in such a crystal may hop as small polarons, which are left out.", "The remaining notes are on the crystal's structure and ground state.", "In our tests on oxides of divalent Mn or Ni, the gap in r²SCAN with a U was mostly too narrow, by up to 1.8 eV.", "r²SCAN+U can choose the wrong magnetic order, or give one to a crystal that really has none."], "values": {"electron_mass_mₑ": 0.31, "electron_masses_by_direction_mₑ": {"at 16° from the normal to the bc plane": 0.31, "along b": 0.31, "at 16° from c": 0.31}, "electron_density_of_states_mass_mₑ": 0.3, "effective_density_of_conduction_states_at_300_K_per_cm3": 4.2e+18, "distance_to_the_next_conduction_band_of_its_spin_eV": 0.54, "hole_mass_mₑ": 1.8, "hole_masses_by_direction_mₑ": {"along b": 0.65, "at 6° from a": 9.5, "at 6° from the normal to the ab plane": "over 50"}, "hole_density_of_states_mass_mₑ": 4.9, "effective_density_of_valence_states_at_300_K_per_cm3": 2.7e+20, "distance_to_the_next_valence_band_of_its_spin_eV": 0.11}, "structure": {"cell": {"a": 9.851, "b": 2.973, "c": 7.268, "beta": 119.47}, "sites": [["Zn", "2a", 0, 0, 0], ["Ni", "4i", 0.2002, 0, 0.7989], ["Ni", "4i", 0.4004, 0, 0.5996], ["O", "2c", 0, 0, 0.5], ["O", "4i", 0.2009, 0, 0.3021], ["O", "4i", 0.3989, 0, 0.1022]], "relaxed_in": "r²SCAN+U (U = 2.4 eV on Ni)", "starting_structure": "a calculated one from the Materials Project"}, "ground_state": {"method": "r²SCAN+U", "program": "dft", "energy_above_hull_meV_per_atom": 25, "magnetic_order": "antiferromagnetic"}, "notes_on_the_results": {"notes": ["Holes: 0.65 mₑ along b, 9.54 at 6° from a and 70 at 6° from the normal to the ab plane, with a harmonic mean of 1.81. Their density-of-states mass, with all bands and valleys, is 4.92 mₑ. At the edge's own wavevector, the next band of its spin lies 0.22 eV lower. Among the states within 0.1 eV of the edge, that vertical distance falls to about 0.11 eV.", "The magnetic cell is twice as large as the crystal's primitive cell. That folds the bands, so the next band can be the same one, brought from another wavevector."]}, "run_times": {"this_property": ["r²SCAN+U single point with band energies, 6 runs (20 atoms, 225 k-points, spin-polarised): from 38 s (bands at 1 k-point) to 93 s (bands at 295 k-points) on 16 vCPUs, summing to 5.7 min.", "BoltzTraP2, band interpolation and Boltzmann transport (20 atoms, 10 bands, 628 irreducible k-points): 15 s on 4 vCPUs (AMD EPYC).", "Together these used 92 vCPU-minutes."]}}